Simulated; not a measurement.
{"formula": "C18H15N3O", "space_group": "P2_1", "property": "orbital make-up of the electronic states", "method": {"name": "r²SCAN+rVV10, with Löwdin's projections of the states", "program": "our DFT code", "known_error": "In our tests on 61 crystals, our DFT code and VASP agreed within 0.05 eV on a centre and 1 point on a share nine times in ten, but another choice of orbitals often changes a share by 10 to 60% of itself, and typically moves a centre by 0.1 eV, or by 0.3 for an early metal's d and 0.7 for a metal's p."}, "notes": ["Our DFT code projects the states on free atoms' orbitals, made orthogonal by Löwdin's method, and our own script averages over energy, so counts and shares are approximate.", "A shell's centre is the mean energy of the middle 80% of its filled states, over all its element's atoms, and its marks are the means around their 10% and 90% points. Its count includes its share of the bonds, so a formally empty shell has one too.", "Energies are from the valence-band top, and states are counted down to −12 eV. A shell may have gaps between its marks, so its centre is a mean and needn't be a level. Weight in a distant band can pull a mark far out, and the centre too.", "The shares of the highest filled and the lowest empty state are means over any states that are degenerate with them. Those within 0.3 eV can differ, since a flatter band nearby can outweigh that state.", "The rest of the states lies in shells that aren't named, such as most elements' outer s, or in no orbital, as between the atoms.", "The remaining notes are on the crystal's structure and ground state.", "In a crystal of molecules, the gap in r²SCAN+rVV10 was typically 35 to 45% narrower than by G₀W₀ in our tests."], "caution": "Some of these results are doubtful; see the notes after them.", "values": {"filled_shells": {"C 2p": {"electrons_per_atom": 2.8, "centre_eV": -5.11, "lower_mark_eV": -9.8, "upper_mark_eV": -1.4}, "H 1s": {"electrons_per_atom": 0.7, "centre_eV": -6.05, "lower_mark_eV": -10.0, "upper_mark_eV": -3.3}, "O 2p": {"electrons_per_atom": 4.1, "centre_eV": -4.84, "lower_mark_eV": -8.2, "upper_mark_eV": -1.3}, "N 2p": {"electrons_per_atom": 3.1, "centre_eV": -4.95, "lower_mark_eV": -10.5, "upper_mark_eV": -1.8}}, "shares_within_0.3_eV_of_the_valence_band_top_percent": {"C 2p": 76, "O 2p": 13, "N 2p": 8, "H 1s": 2, "the rest": 1}, "shares_within_0.3_eV_of_the_conduction_band_bottom_percent": {"C 2p": 79, "N 2p": 12, "O 2p": 3, "H 1s": 1, "the rest": 4}, "shares_of_the_highest_filled_state_percent": {"C 2p": 76, "O 2p": 15, "N 2p": 7, "H 1s": 1, "the rest": 1}, "shares_of_the_lowest_empty_state_percent": {"C 2p": 77, "N 2p": 16, "O 2p": 2, "H 1s": 1, "the rest": 5}}, "structure": {"cell": {"a": 9.164, "b": 5.56, "c": 14.129, "beta": 104.61}, "sites": [["C", "2a", 0.018, 0, 0.4211], ["C", "2a", 0.0424, 0.0724, 0.1666], ["C", "2a", 0.0674, 0.6179, 0.3554], ["C", "2a", 0.0862, 0.0846, 0.6839], ["C", "2a", 0.1205, 0.825, 0.4083], ["C", "2a", 0.1357, 0.4675, 0.619], ["C", "2a", 0.1788, 0.028, 0.0107], ["C", "2a", 0.1882, 0.2596, 0.6714], ["C", "2a", 0.1911, 0.8501, 0.0823], ["C", "2a", 0.2473, 0.9948, 0.9346], ["C", "2a", 0.2743, 0.6415, 0.0772], ["C", "2a", 0.2868, 0.8566, 0.4538], ["C", "2a", 0.3277, 0.7838, 0.9274], ["C", "2a", 0.3405, 0.6082, 1.0009], ["C", "2a", 0.3971, 0.7447, 0.85], ["C", "2a", 0.4204, 0.9454, 0.3215], ["C", "2a", 0.4607, 0.7038, 0.7861], ["C", "2a", 0.4672, 0.1606, 0.289], ["H", "2a", -0.0067, 0.0398, 0.2279], ["H", "2a", 0.0469, 0.602, 0.8999], ["H", "2a", 0.0585, 0.161, 0.4628], ["H", "2a", 0.1269, 0.9212, 0.7237], ["H", "2a", 0.1158, 0.2308, 0.1813], ["H", "2a", 0.1168, 0.1921, 0.0138], ["H", "2a", 0.1469, 0.4809, 0.3465], ["H", "2a", 0.2148, 0.6043, 0.6092], ["H", "2a", 0.2376, 0.1338, 0.8796], ["H", "2a", 0.308, 0.2332, 0.7023], ["H", "2a", 0.2856, 0.507, 0.1342], ["H", "2a", 0.3068, 0.944, 0.525], ["H", "2a", 0.3445, 0.6835, 0.4621], ["H", "2a", 0.4032, 0.4454, 0.9969], ["H", "2a", 0.4252, 0.7598, 0.3002], ["O", "2a", 0.1268, 0.8616, 0.1582], ["N", "2a", 0.3607, 0.0095, 0.3954], ["N", "2a", 0.368, 0.2484, 0.4095], ["N", "2a", 0.432, 0.3418, 0.3455]], "relaxed_in": "r²SCAN+rVV10", "starting_structure": "a measured one from the Crystallography Open Database"}, "ground_state": {"method": "r²SCAN+rVV10", "program": "our DFT code", "energy_above_hull_meV_per_atom": 279, "magnetic_order": "none"}, "notes_on_the_results": {"notes": ["What a shell has below the lowest energy that is counted, as in the 2s bands of N, O and F, is left out, so its count can be short. That limit may run through a band here, so the marks and centres of N 2p may depend on it.", "The remaining notes are on the crystal's structure and ground state.", "Its volume ends 6% smaller than in the measured structure from which it began. The calculation leaves out thermal and zero-point expansion."]}, "run_times": {"this_property": ["Our DFT code, r²SCAN+rVV10 single point with density of states (74 atoms, 45 k-points, 280-point k-mesh for the density of states): 2.7 min on 16 vCPUs (AMD EPYC)."]}}